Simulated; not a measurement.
{"formula": "RhPt6Cu", "space_group": "C2/m", "property": "relaxed structure and formation energy", "method": {"name": "r²SCAN", "program": "dft", "known_error": "On alloys and other crystals with few anions or none in our tests, it missed measured formation enthalpies by 0.05 eV per atom and volumes by 1.5% on average. Its competing phases and elements may have used any of our builds. Put on one zero, their energies agreed within 0.13 meV per atom in nine of ten, but about one magnetic run in fifty ended in another state."}, "notes": ["A learned potential took the relaxation's first steps, and DFT finished it. No distortion of lower symmetry was looked for, except any that an order of spins or orbitals brings, so the crystal may be unstable against one.", "The values with spin–orbit coupling rest on a further run, with no atom moved and the spins started along c. All the others leave it out.", "The hull is built from a list of measured and predicted phases of these elements, in the same method. Most of those were relaxed by a learned potential and then loosely by DFT, which in a few left the potential's cell as it was.", "In our tests the cohesive energies of 22 transition metals missed by 0.4 eV per atom on average, and a compound carries its elements' errors in proportion.", "The states at the Fermi level are averaged over about 0.1 eV.", "A label such as Pt1 counts that element's sites, in the structure's order.", "The formation energy is relative to fcc Rh, fcc Pt and fcc Cu.", "Our list of phases has no other structure of this formula, so none was compared.", "The magnetic orders were compared without spin–orbit coupling, which is strong on Rh, and can change which is lowest.", "r²SCAN can give a metal moments that are too large, or that the real one lacks, and can choose the wrong order."], "values": {"formation_energy_eV_per_atom": -0.056, "energy_above_hull_meV_per_atom": 28, "cohesive_energy_eV_per_atom": 5.48, "band_gap_eV": 0.0, "states_at_fermi_level_per_eV_per_atom": 1.31, "unenhanced_sommerfeld_coefficient_mJ_per_K2_per_mol_of_atoms": 3.09, "density_g_per_cm3": 18.86, "volume_Å3_per_atom": 14.72, "magnetic_order": "ferromagnetic", "kind_of_order_is_decided_in_this_method": true, "net_moment_μB_per_formula_unit": 2.27, "formation_energy_with_spin_orbit_eV_per_atom": -0.056, "band_gap_with_spin_orbit_eV": 0.0, "states_at_fermi_level_with_spin_orbit_per_eV_per_atom": 1.27, "dimensions_of_bonding": 3, "is_polar": false, "nearest_neighbours_Å": {"Pt–Cu": 2.72, "Pt–Pt": 2.72, "Rh–Pt": 2.76}, "neighbours": {"Rh": "12 Pt (10 at 2.76 and 2 at 2.77 Å) [cuboctahedron]", "Pt1": "1 Cu at 2.72 Å, 8 Pt at 2.74 to 2.79 Å and 3 Rh at 2.76 Å [cuboctahedron]", "Pt2": "8 Pt (3 at 2.72, 3 at 2.75 and 2 at 2.76 Å), 3 Cu (1 at 2.74 and 2 at 2.75 Å) and 1 Rh at 2.77 Å [cuboctahedron]", "Pt3": "8 Pt at 2.72 to 2.79 Å, 2 Cu at 2.74 Å and 2 Rh at 2.76 Å [cuboctahedron]", "Cu": "12 Pt (2 at 2.72, 6 at 2.74 and 4 at 2.75 Å) [cuboctahedron]"}, "shortest_distances_of_other_pairs_Å": {"Rh–Cu": 3.89, "Rh–Rh": 3.89, "Cu–Cu": 3.89}, "lowest_mixture_of_other_formulas": [{"formula": "Pt3Cu", "space_group": "Cmmm", "share_of_atoms": 0.375, "formation_energy_eV_per_atom": -0.141, "structure_is_from": "Alexandria"}, {"formula": "RhPt2", "space_group": "Immm", "share_of_atoms": 0.375, "formation_energy_eV_per_atom": -0.028, "structure_is_from": "Alexandria"}, {"formula": "Pt7Cu", "space_group": "Fm-3m", "share_of_atoms": 0.25, "formation_energy_eV_per_atom": -0.082, "structure_is_from": "the Materials Project"}], "energy_above_that_mixture_meV_per_atom": 28}, "structure": {"cell": {"a": 8.712, "b": 3.889, "c": 7.772, "beta": 116.6}, "sites": [["Rh", "2a", 0, 0, 0], ["Pt", "4i", 0.2479, 0, 0.8709], ["Pt", "4i", 0.2501, 0, 0.378], ["Pt", "4i", 0.4993, 0, 0.2521], ["Cu", "2c", 0, 0, 0.5]], "relaxed_in": "r²SCAN", "before_relaxation": {"source": "a calculated one from the Alexandria database", "space_group": "C2/m", "cell": {"a": 8.804, "b": 3.941, "c": 7.797, "beta": 116.58}, "sites": [["Rh", "2a", 0, 0, 0], ["Pt", "4i", 0.2487, 0, 0.8717], ["Pt", "4i", 0.2496, 0, 0.3776], ["Pt", "4i", 0.4991, 0, 0.2527], ["Cu", "2c", 0, 0, 0.5]]}}, "run_times": {"relaxation_and_ground_state": ["The learned potential PET-MAD, first guess at the structure, which DFT may not use (8 atoms): 13 s on 4 vCPUs (AMD EPYC).", "r²SCAN single point, 7 runs (8 atoms): from 10 s (288 k-points, light settings) to 26 s (288 k-points, spin-polarised, light settings) on 4 vCPUs (AMD EPYC), summing to 2.4 min.", "r²SCAN single point, 15 runs (spin-polarised): from 12 s (8 atoms, 384 k-points, light settings) to 45 s (16 atoms, 405 k-points) on 16 vCPUs, summing to 6.3 min.", "r²SCAN relaxation, 2 runs (spin-polarised, 5 steps): 20 s (8 atoms, 375 k-points) and 58 s (16 atoms, 405 k-points) on 16 vCPUs (AMD EPYC).", "r²SCAN single point with band energies (8 atoms, 810 k-points, bands at 546 k-points, spin-polarised): 31 s on 16 vCPUs (AMD EPYC).", "r²SCAN single point with density of states (8 atoms, 192 k-points, 1,536-point k-mesh for the density of states, spin-polarised): 17 s on 16 vCPUs (AMD EPYC).", "r²SCAN+SOC single point with density of states (8 atoms, 192 k-points, 1,536-point k-mesh for the density of states): 64 s on 16 vCPUs (AMD EPYC).", "Together these used 2.7 vCPU-hours."]}}